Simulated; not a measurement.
{"formula": "SnGe7", "space_group": "P-43m", "property": "dilute substitutional solute", "of": {"solute": "Ir"}, "method": {"name": "r²SCAN supercell, relaxed in a fixed cell and corrected for its strain", "program": "dft", "known_error": "In pure non-magnetic metals, plain r²SCAN missed 22 measured heats of solution by 0.13 eV on average and up to 0.5, 32 changes of volume by 0.6 Å³ and up to 3.8, with transition metals' the worst, and 18 bindings with a vacancy by 0.07 eV and up to 0.2, and all three heats at saturation were 0.3 to 0.7 eV too high; no compound was checked."}, "notes": ["One atom of Ir took the place of one of Sn or Ge in a supercell of 48 atoms that repeats every 10.0 Å, and the atoms were relaxed in the fixed cell. Each of three unlike sites was calculated.", "No site between the atoms was calculated. Each relaxation kept its starting symmetry, so a lower form with less would have been missed. Zero-point motion and the entropy of vibrations are left out.", "An element's sites are numbered in the order in which the structure lists them.", "The values leave out spin–orbit coupling.", "The remaining notes are on the crystal's structure and ground state.", "r²SCAN puts grey tin, the reference for Sn, about 0.1 eV per atom too far below white tin, the metal (against the real difference in Mehl et al., arXiv:2010.07168). So a metal's formation energy can be about 0.1 eV too high for each Sn atom, as our fit to measured intermetallics also finds, with a wide scatter. That changes its energy above the hull only where elemental Sn is a competing phase."], "caution": "Some of these results are doubtful; see the notes after them.", "structure": {"cell": {"a": 5.795}, "sites": [["Sn", "1a", 0, 0, 0], ["Ge", "3c", 0, 0.5, 0.5], ["Ge", "4e", 0.2584, 0.2584, 0.2584]], "relaxed_in": "r²SCAN", "starting_structure": "an ordered model of a disordered alloy, made by putting other elements into a structure from the Materials Project or the Crystallography Open Database and relaxing it with the learned potential PET-OMat"}, "values": {"replaces": "Sn", "heat_of_solution_from_its_element_eV": 0.56, "chemical_potential_of_the_replaced_atom_for_that_heat_from_its_element_eV": 0.0, "heat_of_solution_at_saturation_eV": 1.46, "change_of_volume_Å3_per_solute_atom": -13.5}, "ground_state": {"method": "r²SCAN", "program": "dft", "energy_above_hull_meV_per_atom": 35, "magnetic_order": "none"}, "notes_on_the_results": {"notes": ["Its heat of solution on Sn is 0.56 eV, counted from fcc Ir (space group Fm-3m). That is for the growth of the host that favours the solute most, with a chemical potential, counted from the element at 0 K, of 0.00 eV for Sn, in equilibrium with elemental Ge. It would be 0.69 eV on Ge1 and 0.78 eV on Ge2, in the growth that favours each. At saturation the heat on Sn is 1.46 eV, with chemical potentials, counted from the elements at 0 K, of −0.89 eV for Ir and 0.00 eV for Sn, in equilibrium with elemental Ge and solid IrSn₂ from the Materials Project. The higher that is, the less dissolves. The host lies 35 meV per atom above its competing phases, which set the chemical potentials. Its own atoms' are on average that much higher, and one element's may be several times that, which would shift the heats.", "Relaxing moves the nearest atoms: 4 Ge by 0.21 Å inwards on average. By the cell's stress and the host's bulk modulus, each atom of Ir would shrink the crystal by 13.5 Å³, or 55% of a mean atom's volume. For the fixed cell's strain, 0.02 eV has been taken off its energy there. The Ir has next to no moment.", "Only the neutral solute was calculated. The host's bands only touch or overlap slightly, so the real crystal may have a gap, and a charged solute may then cost less.", "The remaining notes are on the crystal's structure and ground state.", "The ground state's bands, in r²SCAN, touch or overlap only slightly, and that functional can close a real gap."]}, "run_times": {"this_property": ["Choice of a supercell: 3 s on 16 vCPUs (AMD EPYC).", "r²SCAN single point, 3 runs (8 atoms, 864 k-points): 65 to 88 s each on 4 vCPUs (AMD EPYC), summing to 3.7 min.", "r²SCAN single point, 6 runs (48 atoms): from 68 s (18 k-points, spin-polarised) to 3.9 min (144 k-points) on 16 vCPUs (AMD EPYC), summing to 14 min.", "r²SCAN relaxation in a fixed cell, 6 runs (48 atoms, 18 k-points): from 47 s (4 steps) to 2.2 min (9 steps) on 16 vCPUs (AMD EPYC), summing to 6.8 min.", "Together these used 5.9 vCPU-hours.", "Its runs, timed or not, include those on the perfect crystal, but not any shared ones behind its elements' energies and its competing phases."]}}